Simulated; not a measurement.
{"formula": "V3Ga", "space_group": "Pm-3n", "property": "magnetic moments under pressure", "method": {"name": "r²SCAN, from cells of slightly less and more volume with the shape and atoms relaxed, at 0 K", "program": "dft", "known_error": "In our tests of r²SCAN on three strongly magnetic metals, the net moment's fall with pressure was within 12% of the measured one in two of them, but three times too small in YFe₂, and in 29 crystals whose d ln m/d ln V was 1 or more, another meta-GGA found no magnetic order in half, and typically differed by a factor of two in the rest."}, "notes": ["r²SCAN can give V, Cr or Mn moments that are too large, or that the real metal lacks, and may then make it far too soft. In one test, on ten metals in which a third or more of the atoms were of those elements and had at least 1 μB, three bulk moduli were 24 to 43% below the measured ones, and the rest within 18%.", "The remaining notes are on the crystal's structure and ground state.", "A real form can lie above another if it is made at high pressure or temperature. DFT can also misrank two forms, as r²SCAN puts rutile above anatase, and hcp Co above bcc.", "r²SCAN can give a metal moments that are too large, or that the real one lacks, and can choose the wrong order."], "caution": "The crystal's structure or ground state is in some doubt; see the notes after the results.", "values": {"log_moment_slope_with_log_volume": 2.92, "hydrostatic_bulk_modulus_GPa": 136}, "structure": {"cell": {"a": 4.815}, "sites": [["V", "6c", 0.25, 0, 0.5], ["Ga", "2a", 0, 0, 0]], "relaxed_in": "r²SCAN", "starting_structure": "a calculated one from the Materials Project"}, "ground_state": {"method": "r²SCAN", "program": "dft", "energy_above_hull_meV_per_atom": 29, "magnetic_order": "antiferromagnetic"}, "notes_on_the_results": {"notes": ["With 2% less and more volume (steps of 0.02 in ln V), and the shape and atoms relaxed, in the same magnetic order, the pressure changes by +2.85 and −2.58 GPa, which is a bulk modulus of 136 GPa.", "The integral of the spin density's size, which is 1.10 μB per atom, changes by −5.89% when squeezed and by +5.79% when stretched, so d ln m/d ln V is 2.92.", "The remaining notes are on the crystal's structure and ground state.", "The crystal lies 29 meV per atom above another structure of this formula, one from our own calculations in space group Fm-3m.", "In its magnetic order, a distortion strains the crystal by up to 0.8% and shifts atoms by up to 0.05 Å, which is averaged out in the structure that is given."]}, "run_times": {"this_property": ["r²SCAN relaxation in a fixed cell, 5 runs (8 atoms, 864 k-points, spin-polarised): from 16 s (1 step) to 29 s (3 steps) on 16 vCPUs (AMD EPYC), summing to 2.0 min."]}}